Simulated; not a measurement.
{"formula": "CaLaFeTaO6", "space_group": "Pc", "property": "effective masses", "method": {"name": "r²SCAN+U without spin–orbit coupling or phonons, as the bare bands' conductivity masses, averaged over each edge's carriers at 300 K", "program": "The DFT code and BoltzTraP2 26.3.1"}, "notes": ["A carrier's mass is the harmonic mean over directions.", "The distance to the next band is the least at one k-point, among the states within 0.1 eV of the edge.", "Spin–orbit coupling on its heavy atoms can change the masses markedly.", "The moments are held in their order, which a real crystal may have lost at 300 K. Another order, even of nearly the same energy, can halve or double a heavy mass.", "Values are capped at 50 mₑ. A heavier mass is only rough, and the interpolation's noise can make it far too light.", "These masses can depend strongly on the U, and with the same U two codes differed by a quarter in one of our tests. Real carriers in such a crystal may hop as small polarons, which are left out.", "The remaining notes are on the crystal's structure and ground state.", "In our tests on oxides, the gap in r²SCAN with a U missed measured ones by 0.5 eV on average, and was about as often too wide as too narrow.", "r²SCAN+U can choose the wrong magnetic order, or give one to a crystal that really has none."], "caution": "Some of these results are doubtful; see the notes after them.", "structure": {"cell": {"a": 5.588, "b": 5.774, "c": 9.545, "beta": 125.11}, "sites": [["Ca", "2a", 0, 0.1927, 0], ["La", "2a", 0.469, 0.3012, 0.4962], ["Fe", "2a", 0.2345, 0.2504, 0.7487], ["Ta", "2a", 0.7323, 0.2462, 0.2466], ["O", "2a", 0.0659, 0.0559, 0.2953], ["O", "2a", 0.3962, 0.4349, 0.1995], ["O", "2a", 0.4934, 0.0354, 0.6987], ["O", "2a", 0.5884, 0.2763, 0.0026], ["O", "2a", 0.8873, 0.2175, 0.4938], ["O", "2a", 0.9688, 0.4657, 0.7997]], "relaxed_in": "r²SCAN+U (U = 2.5 eV on Fe)", "starting_structure": "a calculated one from the Materials Project"}, "values": {"electron_mass_mₑ": 7.0, "electron_masses_by_direction_mₑ": {"at 20° from the normal to the bc plane": 4.3, "along b": 6.4, "along [10−1]": 27}, "electron_density_of_states_mass_mₑ": 8.8, "effective_density_of_conduction_states_at_300_K_per_cm3": 6.5e+20, "distance_to_the_next_conduction_band_of_its_spin_eV": 0.0, "hole_mass_mₑ": 9.5, "hole_masses_by_direction_mₑ": {"along b": 3.2, "at 7° from [10−1]": "over 50", "at 26° from the normal to the bc plane": "over 50"}, "hole_density_of_states_mass_mₑ": 14, "effective_density_of_valence_states_at_300_K_per_cm3": 1.3e+21, "distance_to_the_next_valence_band_of_its_spin_eV": 0.0}, "ground_state": {"method": "r²SCAN+U", "program": "dft", "energy_above_hull_meV_per_atom": 0, "magnetic_order": "antiferromagnetic"}, "notes_on_the_results": {"notes": ["Holes: 3.23 mₑ along b, 270 at 7° from [10−1] and 740 at 26° from the normal to the bc plane, with a harmonic mean of 9.52. Their density-of-states mass, with all bands and valleys, is 13.7 mₑ. At the edge's own wavevector, the next band of its spin lies 0.01 eV lower. Among the states within 0.1 eV of the edge, that vertical distance falls to zero.", "The magnetic cell is twice as large as the crystal's primitive cell. That folds the bands, so the next band can be the same one, brought from another wavevector.", "The remaining notes are on the crystal's structure and ground state.", "The lowest calculated mixture of competing phases rests on the fitted energy of Fe, with which that metal's compounds are usually off by 0.1 eV for each of its atoms, and seldom by over 0.3. Alloys and other metal-rich compounds of Fe are left out in r²SCAN+U, and one of them might lower the mixture."], "on_the_method": {"known_error": "We have no test on magnets or on bands as narrow as its electrons' and holes', whose masses depend strongly on the functional and the U, and whose real carriers often hop as small polarons."}}, "run_times": {"this_property": ["r²SCAN+U single point with band energies, 6 runs (40 atoms, 80 k-points, spin-polarised): from 74 s (bands at 16 k-points) to 9.3 min (bands at 320 k-points) on 16 vCPUs (AMD EPYC), summing to 34 min.", "BoltzTraP2, band interpolation and Boltzmann transport (40 atoms, 16 bands, 546 irreducible k-points): 24 s on 4 vCPUs (AMD EPYC).", "Together these used 9.0 vCPU-hours."]}}